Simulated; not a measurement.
{"formula": "Sr2UO4", "space_group": "Pbam", "property": "altermagnetism and spin splitting", "method": {"name": "r²SCAN+U (U = 1 eV on uranium)", "program": "dft", "known_error": "Its classing of a given order agreed with a second analysis for all 137 antiferromagnets in our tests, so it is as sure as the calculated order and structure."}, "notes": ["These values belong to the calculated collinear order, which may well not be the real one, and another order would have others.", "The values leave out spin–orbit coupling.", "The remaining notes are on the crystal's structure and ground state.", "The moments on uranium are the spins alone, without the orbital moment, which opposes the spin and is usually as large or larger. The real moments on uranium, and their order, may be quite different, or they may vanish.", "In our tests on UO₂, CeO₂ and CeF₃, the gap in r²SCAN+U was about 1 to 3 eV too narrow (against the measured gaps in Chen and Kaltsoyannis, J. Phys. Chem. C 126, 11426, 2022; Lukens et al., Chemical Science, 2023; and Itoh et al., Journal of Luminescence, 2009).", "With spin–orbit coupling a gap in r²SCAN+U is usually too narrow, so it needn't be nearer the real one than the gap without.", "r²SCAN+U can choose the wrong magnetic order, or give one to a crystal that really has none."], "structure": {"cell": {"a": 6.128, "b": 10.337, "c": 3.636}, "sites": [["Sr", "4g", 0.0633, 0.3212, 0], ["U", "2b", 0, 0, 0.5], ["O", "4g", 0.2274, 0.0449, 0], ["O", "4h", 0.1428, 0.8067, 0.5]], "relaxed_in": "r²SCAN+U (U = 1 eV on uranium)", "starting_structure": "a calculated one from the Alexandria database"}, "values": {"is_altermagnet": false, "largest_spin_moment_within_a_sphere_μB": 1.62, "best_other_order_less_best_altermagnet_meV_per_magnetic_atom": -0.9}, "ground_state": {"method": "r²SCAN+U", "program": "dft", "energy_above_hull_meV_per_atom": 0, "magnetic_order": "antiferromagnetic"}, "notes_on_the_results": {"notes": ["In the calculated order, spins are parallel out to 3.64 Å, and opposed in half of the U–U pairs at 6.01 Å and in all at 6.13 Å. The real crystal's pattern can be another.", "It isn't an altermagnet, since a translation takes one spin's atoms to the other's, which makes the two spins' bands the same at every k-point. Of the orders that were searched, the best altermagnet lies 0.9 meV per U higher. The two oppose about the same shares of the near pairs of spins, so a list of orders by those shares may show them as one."]}}